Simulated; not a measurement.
{"formula": "La2MgRuO6", "space_group": "R-3", "property": "electronic permittivity and Born charges", "method": {"name": "HSE06 perturbation theory, with the ions held, on the structure from r²SCAN, in its magnetic order", "program": "dft", "known_error": "In our tests of HSE06 on 15 magnetic insulators, beside four in which it gave no value or didn't finish, the electronic permittivity was typically 6% from the measured one, and no crystal's mean error was much over 10%, except in two compounds of Eu, whose values were 20 and 51% too high, but no tested crystal had a moment on a 4d or 5d metal."}, "notes": ["The indices and the reflectance, at normal incidence, hold well below the gap and above the vibrations, and the polarisability is by Clausius and Mossotti's relation. A single permittivity is a mean over directions, and the single index and the reflectance follow from the mean electronic permittivity. The principal indices are listed lowest first, and the birefringence is their spread.", "Tensors have x along a and y in the plane of a and b, and a Born tensor is that of the atom at its site's listed position, with a row for each direction of the field.", "The structure's stability wasn't tested in HSE06.", "The remaining notes are on the crystal's structure and ground state.", "r²SCAN can choose the wrong magnetic order, or give one to a crystal that really has none."], "caution": "Some of these results are doubtful; see the notes after them.", "structure": {"cell": {"a": 5.667, "c": 13.215}, "sites": [["La", "6c", 0, 0, 0.2521], ["Mg", "3a", 0, 0, 0], ["Ru", "3b", 0, 0, 0.5], ["O", "18f", 0.0034, 0.4265, 0.2484]], "relaxed_in": "r²SCAN", "starting_structure": "a calculated one, made by putting other elements into a structure from the Materials Project or the Crystallography Open Database and relaxing it with the learned potential PET-OMat"}, "values": {"electronic_permittivity": 4.96, "refractive_index": 2.23, "principal_refractive_indices": [2.206, 2.239, 2.239], "birefringence": 0.033, "reflectance_below_the_gap": 0.145, "electronic_polarisability_Å3_per_formula_unit": 16.6, "electronic_permittivity_tensor": [[5.01, 0, 0], [0, 5.01, 0], [0, 0, 4.87]], "born_charges_e": [{"site": "La", "mean": 4.27, "tensor": [[4.4, 0.28, 0], [-0.28, 4.4, 0], [0, 0, 4.03]]}, {"site": "Mg", "mean": 2.59, "tensor": [[2.61, -0.25, 0], [0.25, 2.61, 0], [0, 0, 2.53]]}, {"site": "Ru", "mean": 3.83, "tensor": [[4.15, -0.37, 0], [0.37, 4.15, 0], [0, 0, 3.17]]}, {"site": "O", "mean": -2.49, "tensor": [[-2.31, -0.27, 0.31], [-0.29, -2.88, 0.45], [0.31, 0.58, -2.29]]}]}, "ground_state": {"method": "r²SCAN", "program": "dft", "energy_above_hull_meV_per_atom": 7, "magnetic_order": "ferromagnetic"}, "notes_on_the_results": {"notes": ["Where the gap without exact exchange is narrow or closed, as it is here, HSE06's electronic permittivity can be far off.", "The remaining notes are on the crystal's structure and ground state.", "The crystal lies 7 meV per atom above another structure of this formula, one from our own calculations in space group P2_1/c.", "Without a U, the gap in r²SCAN of a compound with moments on an open d shell can be several times too narrow.", "The ground state leaves out spin–orbit coupling, which is strong on Ru, and can change or remove the moments, and with them the order and any gap."]}, "run_times": {"this_property": ["HSE06 single point (10 atoms, 4×4×4 k-mesh, spin-polarised): 20 s on 16 vCPUs (AMD EPYC).", "HSE06 DFPT permittivity and Born charges with their ground state (10 atoms, 4×4×4 k-mesh, further k-points of its own for the field's response, spin-polarised): 1.9 min on 16 vCPUs (AMD EPYC).", "Together these used 36 vCPU-minutes."]}}